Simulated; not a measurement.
{"formula": "HfO2", "space_group": "P4_2/nmc", "property": "a dopant's or impurity's charge states, levels and formation energy", "of": {"defect": "Ce on Hf's site"}, "series": ["Guests on Hf's site in HfO2 (P4_2/nmc)", "Ce on Hf's site in different crystals"], "results": {"r²SCAN": {"method": {"name": "r²SCAN supercell at one k-point, searched from several starting structures in PBEsol, corrected for its size, and set against HSE06's band edges", "program": "VASP 6.6.1 for the supercells and the alignment of the band edges, and our DFT code for the host's permittivities, gap in HSE06 and competing phases, with our own scripts for the search, the relaxations and the size correction", "known_error": "Levels of a 4f shell weren't checked against measurement. In r²SCAN, Eu's lay 1.1 and 2.9 eV nearer the valence band, in two crystals, than an empirical model of spectra puts them. Formation energies were checked only for 8 interstitial 3d metals in Si, and were 0.43 eV (16%) from measured ones on average, and mostly too low.", "formation_energies": "They are VASP's, and aren't shifted to our DFT code's, since no repeat in that code gave one. Only one of the host's elements is set by our DFT code's formation energy of the host. VASP's PAW files here are lighter, and on 247 binary compounds such files' formation energies differed from our DFT code's by 2% on average, but by up to 0.6 eV an ion in oxides."}, "values": {"stable_charges": null, "transition_levels": null, "formation_energy_with_fermi_level_at_valence_band_top_eV": null, "formation_energy_with_fermi_level_in_mid_gap_eV": null}}, "HSE06": {"method": {"name": "HSE06 supercell at one k-point, with the atoms relaxed from where r²SCAN left them after a search in PBEsol, and corrected for its size", "program": "Our DFT code, after the semilocal runs in VASP 6.6.1, with our own scripts for the search, the relaxations and the size correction", "known_error": "Levels of a 4f shell weren't checked against measurement. In r²SCAN, Eu's lay 1.1 and 2.9 eV nearer the valence band, in two crystals, than an empirical model of spectra puts them."}, "values": {"stable_charges": null, "transition_levels": null}}, "DD-RSH-CAM": {"method": {"name": "DD-RSH-CAM supercell at one k-point, with the atoms relaxed from where r²SCAN left them after a search in PBEsol, and corrected for its size", "program": "Our DFT code, after the semilocal runs in VASP 6.6.1, with our own scripts for the search, the relaxations and the size correction", "known_error": "Levels of a 4f shell weren't checked against measurement. In r²SCAN, Eu's lay 1.1 and 2.9 eV nearer the valence band, in two crystals, than an empirical model of spectra puts them."}, "values": {"stable_charges": null, "transition_levels": null}}}, "agreement": "No functional gave this defect settled charges or levels, so there are none to compare.", "explaining_quantities": {"about": "These are for the first supercell, and the charges that came out stable, except those whose energy is only an estimate. Each functional relaxes from the last one's structure, and stops once it's predicted to gain under 8 meV more (16 in r²SCAN, after its first step), so distances may be a few hundredths of an Å off its own minimum, or still the last one's. One k-point can split bonds that should be equal, by as much as 6% for a soft centre in a narrow gap, and so a splitting of that size doesn't show a real distortion. A guest's move off its site may be false too. Orbitals are Kohn–Sham ones at the supercell's one k-point, which misses the band edges, and count from that functional's own valence-band top with no correction for the cell's charge, so they aren't transition levels. The nearest atoms needn't all be bonded.", "host_band_edges_on_r²SCAN's_structure_with_the_mean_potentials_aligned": {"r²SCAN": {"valence_band_top_eV": 0.0, "conduction_band_bottom_eV": 5.25}, "HSE06": {"valence_band_top_eV": -0.68, "conduction_band_bottom_eV": 5.68}}, "r²SCAN": {"moments_and_shares": "within VASP's atomic spheres", "nearest_atoms_of_the_replaced_atom_Å": {"O": [2.05, 2.05, 2.05, 2.05, 2.39, 2.39, 2.39, 2.39]}, "by_charge": {"+2": {"is_settled": false, "nearest_atoms_Å": {"O": [2.13, 2.18, 2.22, 2.25, 2.29, 2.35, 2.38, 2.66]}, "guest_off_its_site_Å": 0.26, "largest_move_of_a_host_atom_Å": 1.28, "the_cell's_moment_μB": 0, "highest_filled_orbital": {"eV": 0.09, "percent_on_the_guest": 3}, "lowest_empty_orbital": {"eV": 2.6, "percent_on_the_guest": 95}}, "0": {"is_settled": false, "no_atom_moved_in_this_functional": true, "nearest_atoms_Å": {"O": [2.21, 2.21, 2.21, 2.21, 2.43, 2.43, 2.43, 2.43]}, "guest_off_its_site_Å": 0.0, "largest_move_of_a_host_atom_Å": 0.16, "the_cell's_moment_μB": 0, "highest_filled_orbital": {"eV": -0.09, "percent_on_the_guest": 1}, "lowest_empty_orbital": {"eV": 2.58, "percent_on_the_guest": 95}}, "-1": {"is_settled": false, "nearest_atoms_Å": {"O": [2.31, 2.32, 2.33, 2.34, 2.48, 2.48, 2.49, 2.49]}, "guest_off_its_site_Å": 0.02, "largest_move_of_a_host_atom_Å": 0.29, "the_cell's_moment_μB": 1, "moment_on_the_guest_μB": 0.94, "highest_filled_orbital": {"eV": 4.1, "percent_on_the_guest": 96}, "lowest_empty_orbital": {"eV": 5.07, "percent_on_the_guest": 85}}, "-4": {"is_settled": false, "nearest_atoms_Å": {"O": [2.35, 2.38, 2.4, 2.41, 2.52, 2.52, 2.55, 2.6]}, "guest_off_its_site_Å": 0.15, "largest_move_of_a_host_atom_Å": 0.52, "the_cell's_moment_μB": 2, "moment_on_the_guest_μB": 1.12, "highest_filled_orbital": {"eV": 4.33, "percent_on_the_guest": 85}, "lowest_empty_orbital": {"eV": 5.09, "percent_on_the_guest": 13}}}}}, "structure": {"host": {"relaxed_in": "r²SCAN", "relaxed_by": "our DFT code", "origin_choice": 2, "cell": {"a": 3.576, "c": 5.202}, "sites": [["Hf", "2a", 0.75, 0.25, 0.75], ["O", "4d", 0.25, 0.25, 0.0538]], "starting_structure": "a calculated one from the Materials Project"}, "defect_in_r²SCAN": {"supercell_vectors_Å": [[3.576, 7.153, -5.202], [3.576, 7.153, 5.202], [7.153, -3.576, -5.202]], "the_16_nearest_atoms_from_the_guest_by_charge_Å": {"+2, not settled": [["O", 1.75, 0.0, -1.2], ["O", -2.16, 0.06, 0.25], ["O", -0.19, -1.91, 1.13], ["O", -0.27, 1.92, 1.14], ["O", 1.66, -0.01, 1.57], ["O", -0.29, -1.71, -1.59], ["O", -0.3, 1.75, -1.59], ["O", -2.03, 0.04, 1.71], ["Hf", 3.48, 0.04, -0.05], ["Hf", 1.55, 1.78, 2.6], ["Hf", 1.6, -1.73, -2.62], ["Hf", 1.52, -1.83, 2.62], ["Hf", 1.54, 1.8, -2.66], ["Hf", -0.25, -3.56, -0.08], ["Hf", -0.36, 3.6, -0.04], ["Hf", -1.95, 1.97, 2.65]], "0, not settled": [["O", -1.91, 0.0, -1.11], ["O", 0.0, 1.91, 1.12], ["O", 0.0, -1.91, 1.12], ["O", 1.91, 0.0, -1.12], ["O", 1.83, 0.0, 1.59], ["O", 0.0, -1.83, -1.59], ["O", 0.01, 1.83, -1.59], ["O", -1.83, 0.0, 1.59], ["Hf", 0.0, 3.6, -0.03], ["Hf", 0.0, -3.6, -0.03], ["Hf", -3.61, 0.0, 0.04], ["Hf", 3.61, 0.0, 0.04], ["Hf", 1.8, -1.78, -2.63], ["Hf", 1.78, 1.8, 2.63], ["Hf", -1.8, 1.78, -2.63], ["Hf", -1.78, -1.8, 2.63]], "-1, not settled": [["O", 1.99, 0.0, -1.18], ["O", 0.02, -2.0, 1.17], ["O", -0.01, 2.01, 1.18], ["O", -2.01, -0.01, -1.2], ["O", -1.9, 0.0, 1.59], ["O", -0.01, 1.89, -1.61], ["O", 1.89, 0.02, 1.61], ["O", -0.01, -1.89, -1.61], ["Hf", 3.59, -0.01, 0.05], ["Hf", -0.01, -3.6, -0.08], ["Hf", 0.0, 3.6, -0.07], ["Hf", -3.6, 0.03, 0.05], ["Hf", 1.79, -1.74, -2.64], ["Hf", -1.72, -1.79, 2.66], ["Hf", 1.72, 1.8, 2.66], ["Hf", -1.81, 1.75, -2.64]], "-4, not settled": [["O", -1.92, -0.09, -1.35], ["O", 1.89, -0.09, -1.44], ["O", -0.31, 2.1, 1.11], ["O", -0.09, -2.13, 1.13], ["O", -0.12, 1.84, -1.71], ["O", 2.1, -0.35, 1.34], ["O", -2.17, 0.01, 1.35], ["O", 0.04, -1.95, -1.71], ["Hf", 1.58, 1.48, 2.27], ["Hf", -1.74, -1.69, 2.47], ["Hf", 3.5, -0.06, -0.2], ["Hf", -0.03, 3.52, -0.28], ["Hf", -1.7, 1.7, 2.61], ["Hf", 1.57, -1.86, 2.59], ["Hf", -0.08, -3.61, -0.28], ["Hf", -3.62, -0.05, -0.24]]}}}, "notes": {"on all the methods": ["Charges from +2 to −4 were calculated, in a supercell of 60 atoms whose images lie 9.5 Å apart. There, at one mean-value k-point, away from Γ, VASP relaxed 33 defect structures with PBEsol, and then, with r²SCAN, the best at each charge that the defect held. A relaxation stops, often at its first step in the second functional, once it is predicted to gain under 4 meV more in the first or 8 meV in the second (16 after its first step), and that gain is counted. One that runs out of steps may have up to 50 meV left. The size correction (after Kumagai and Oba) uses a static permittivity of 17 to 175 by axis.", "An electron that might trap itself beside it wasn't sought.", "Every value leaves out spin–orbit coupling, which in r²SCAN hardly changes the host's gap.", "The host was relaxed with its symmetry kept. On a coarser k-mesh that both codes took, VASP's gap with the supercell's PAW files differs from our DFT code's in HSE06 by −0.059 eV (−0.9%), and in DD-RSH-CAM by −0.156 eV (−2.1%). The conduction-band bottom is set by our DFT code's gap, so depths below it from VASP's cells would change by as much against VASP's own.", "DD-RSH-CAM's share of exact exchange comes from the electronic permittivity in r²SCAN, and wasn't made self-consistent. Fitted to the screening in the random-phase approximation on r²SCAN's bands, its inverse range is 1.53 Å⁻¹.", "The search can miss a lower structure. In the quickest 59 settled defects of a random sample, twelve further random starting structures at each charge that they held lowered the least energy at some Fermi level by over 0.1 eV in 8, in r²SCAN's first supercell, and by up to 1.3 eV (26% of that gap). This record's search had no such random structures.", "To scale any error here, 0.1 eV is 1.6% of this crystal's gap in HSE06. The tests and other runs of ours that the methods' notes cite mostly used earlier builds of the programs."], "on r²SCAN": ["The band edges are HSE06's, by our DFT code, 6.4 eV apart, with the top placed by VASP. Aligned by the mean electrostatic potential, HSE06's valence-band top lies 0.68 eV below r²SCAN's, and its conduction-band bottom 0.43 eV above r²SCAN's, whose gap is 5.25 eV with the supercell's settings. Unless it is said below, a deep level stays put while those edges move, so its depth changes by that edge's shift.", "The defect's levels aren't settled, since at a charge of −3 and −4 a rearrangement reached the far half of the cell. Started from the same rearrangement, the perfect supercell gains nothing that matters in PBEsol, so the rearrangement is the defect's own, and reaches too far for this cell.", "The study goes on without counting those runs of the defect, so none of the numbers below is settled. That leaves no calculated state at a charge of −3, though one there may be stable. It may lie far lower, so any formation energy below may be far too high, and any charge beyond those that were calculated is a guess. As the Fermi level rises through the gap, the defect's charge goes from +2 to 0, then −1, then −4. (+2/0) lies 0.80 eV above the valence-band top and 5.57 eV below the conduction-band bottom. It takes more than one electron at once, but there the charge +1 lies 0.03 eV higher with its hole self-trapped (and its self-interaction taken out), so near that a negative U isn't shown. (0/−1) lies 3.77 eV above the valence-band top and 2.60 eV below the conduction-band bottom. (−1/−4) isn't settled: at a charge of −3, a state that holds its hole may be missing. Whatever that state's energy, the charges −2 and −4 cross 5.44 eV above the valence-band top and 0.92 eV below the conduction-band bottom. The charge of −1 may not be stable at all, since the state at a charge of −3 may lie lower.", "At a charge of 0, it has 8 O at 2.21 to 2.43 Å, where Hf had 8 O at 2.06 to 2.39 Å. At a charge of −1, with one unpaired electron and 96% of the atoms' spin on one Ce, it has 8 O at 2.31 to 2.49 Å, where Hf had 8 O at 2.06 to 2.39 Å. At a charge of +2, it has 7 O at 2.13 to 2.38 Å, where Hf had 8 O at 2.06 to 2.39 Å (of which 1 O is now 2.66 Å away), and lies 0.3 Å off the site, and one O atom has moved 1.3 Å off its site, and two O have formed a bond of 1.47 Å. At a charge of −4, with two unpaired electrons and 68% of the atoms' spin on one Ce, it has 8 O at 2.35 to 2.60 Å, where Hf had 8 O at 2.06 to 2.39 Å.", "Formation energy, not settled: 0.75 eV with the Fermi level in mid-gap (−0.85 eV at the valence-band top and −4.50 eV at the conduction-band bottom), under the conditions of growth that favour the defect most, with chemical potentials, counted from the elements at 0 K, of −5.57 eV for Ce and −5.67 eV for Hf, in equilibrium with solid CeO₂ from the Materials Project. Where the energy is below zero, the defect would form until it had moved the Fermi level.", "At a charge of −1 the defect can capture a hole from the valence-band top, which frees 3.77 eV. Its luminescence isn't settled, since its levels aren't, so these numbers are only for information. The atoms then move, by 3.2 amu^½ Å in mass-weighted distance, and give 1.04 eV to phonons, so the emission peaks at 2.72 eV. Of that relaxation, 0.43 eV is the correction for the cell's size, mostly for the ions' polarisation beyond it. The motion and its forces are only those within the cell. By the forces that set off that motion, the phonons' mean energy is 66 meV, and so the Huang–Rhys factor is 16. That makes the band 0.62 eV wide at half its height in the cold, and 0.67 eV at 300 K. The two states' parabolas cross 1.8 eV up, which is the classical barrier to capture without light. Any error in HSE06's gap passes into these energies.", "At a charge of −2, −3 and −4 at least one starting structure didn't settle, or moved atoms too far out for this cell, and is left out. Where Ce has a partly filled d or f shell, its levels are less sure, since r²SCAN misplaces such a shell. Spin–orbit coupling is left out, though it is strong in the f shell of Ce. The search stops at a charge of −4, though the defect may have room for more electrons. So a level may be missing, and the formation energy too high where the Fermi level is high.", "These further numbers aren't settled. States at a charge of −3 and −4 aren't counted, since a rearrangement reached the far half of the cell. If they are counted, then by r²SCAN's own states, at +2, 0, −1, −2, −3 and −4, without the trapped one, (−1/−3) lies 1.16 eV below the conduction-band bottom, (−3/−4) lies 0.34 eV below the conduction-band bottom and the uncounted state at a charge of −4 misses being stable by 0.12 eV.", "The chemical potentials rest on energies at 0 K in r²SCAN, by our DFT code, of the elements, the host and any competing phases, each relaxed within its symmetry and searched for lower magnetic states in small cells. Those phases were picked from lists of known and predicted crystals by earlier calculations and learned potentials' estimates, so one may have been missed. Unmeasured cells that seem to be only the host with a little of the guest weren't counted.", "The formation energy depends only on the difference between the two chemical potentials, and other pairs may give the same.", "This Ce has no valence electron left to give once the defect's charge is 0, so at +2 the further holes are on the host's atoms.", "Only the nearest neighbours are listed, so longer bonds may be left out."], "on HSE06": ["The defect's levels aren't settled, since at a charge of −3 and −4 a rearrangement reached the far half of the cell. Started from the same rearrangement, the perfect supercell gains nothing that matters in PBEsol, so the rearrangement is the defect's own, and reaches too far for this cell. The study goes on without counting those runs of the defect, so none of the numbers below is settled. That leaves no calculated state at a charge of −3, though one there may be stable. It may lie far lower, so any formation energy below may be far too high, and any charge beyond those that were calculated is a guess.", "Our DFT code then relaxed the perfect cell and nine of the defect's structures in HSE06, on the same lattice. The perfect cell's atoms moved by up to 0.02 Å, which gained 0.04 eV, and the defect's structures were given the same moves beforehand. The valence-band top and the gap of 6.33 eV are HSE06's by our DFT code for the crystal's own cell, whose atoms were relaxed likewise, but on a k-mesh and with its symmetry kept. That narrowed the gap by 0.03 eV.", "At each structure's end our DFT code searched for a lower electronic state, with the net spin free. The atoms were held in that search, so it can miss a state that is lower only once they have moved. For the states that count it found none more than 0.03 eV lower.", "Its levels in HSE06 aren't settled, since not every run finished soundly.", "Counting from the valence-band top, the study from r²SCAN's energies, in HSE06's gap of 6.37 eV on r²SCAN's structure, has (+2/0) at 0.80 eV; (0/−1) at 3.77 eV; (−1/−4) unsettled at 5.48 eV.", "These further numbers aren't settled. States at a charge of −3 and −4 aren't counted, since a rearrangement reached the far half of the cell before the hybrid's own relaxation. A state at a charge of −4 isn't counted, since in the hybrid even the atoms far from the defect moved a long way. If they are counted, then by HSE06's own states, at +2, +1, 0, −1, −2, −3 and −4, the metastable (+1/0) lies 0.55 eV above the valence-band top, (+2/0) lies 0.98 eV above the valence-band top, (0/−1) lies 2.74 eV below the conduction-band bottom, (−1/−3) lies 1.01 eV below the conduction-band bottom, (−3/−4) lies 0.40 eV below the conduction-band bottom and the uncounted state at a charge of −4 misses being stable by 0.37 eV."], "on DD-RSH-CAM": ["The defect's levels aren't settled, since at a charge of −3 and −4 a rearrangement reached the far half of the cell. Started from the same rearrangement, the perfect supercell gains nothing that matters in PBEsol, so the rearrangement is the defect's own, and reaches too far for this cell. The study goes on without counting those runs of the defect, so none of the numbers below is settled. That leaves no calculated state at a charge of −3, though one there may be stable. It may lie far lower, so any formation energy below may be far too high, and any charge beyond those that were calculated is a guess.", "Our DFT code then relaxed the perfect cell and nine of the defect's structures in DD-RSH-CAM, on the same lattice. The perfect cell's atoms moved by up to 0.02 Å, which gained 0.02 eV, and the defect's structures were given the same moves beforehand. The valence-band top and the gap of 7.35 eV are DD-RSH-CAM's by our DFT code for the crystal's own cell, whose atoms were relaxed likewise, but on a k-mesh and with its symmetry kept. That narrowed the gap by 0.01 eV. DD-RSH-CAM's share of exact exchange falls from 100% at short range to 21% at long range, which is the inverse of the crystal's electronic permittivity, and is half way between at 0.3 Å. Where a band edge is made of d levels whose shell isn't full, DD-RSH-CAM's gap can be far too wide: by 1 to 3 eV in the monoxides from MnO to NiO (Liu et al., 2020, J. Phys.: Condens. Matter 32, 015502). In our tests it is 0.7 eV too wide in TiO₂, whose shell is empty, and in LiCoO₂, whose cobalt has no moment, it is 6.5 eV where HSE06 gives 4.2.", "At each structure's end our DFT code searched for a lower electronic state, with the net spin free. The atoms were held in that search, so it can miss a state that is lower only once they have moved. For the states that count it found none more than 0.03 eV lower.", "Its levels in DD-RSH-CAM aren't settled, since not every run finished soundly.", "Counting from the valence-band top, the study from r²SCAN's energies, in HSE06's gap of 6.4 eV, has (+2/0) at 0.80 eV; (0/−1) at 3.77 eV; (−1/−4) unsettled at 5.48 eV. That puts (+2/0) 5.57 eV and (0/−1) 2.60 eV below HSE06's conduction-band bottom.", "These further numbers aren't settled. States at a charge of −3 and −4 aren't counted, since a rearrangement reached the far half of the cell before the hybrid's own relaxation. A state at a charge of −4 isn't counted, since in the hybrid even the atoms far from the defect moved a long way. If they are counted, then by DD-RSH-CAM's own states, at +2, +1, 0, −1, −2, −3 and −4, the metastable (+1/0) lies 1.29 eV above the valence-band top, (+2/0) lies 1.65 eV above the valence-band top, (0/−1) lies 3.03 eV below the conduction-band bottom, (−1/−3) lies 1.34 eV below the conduction-band bottom, (−3/−4) lies 0.33 eV below the conduction-band bottom and the uncounted state at a charge of −4 misses being stable by 1.20 eV."]}, "run_times": ["HSE06 single point, with a search for lower states, in our DFT code (60 atoms): 285 s on 8 vCPUs (AMD EPYC).", "HSE06 relaxation, with a search for lower states, in our DFT code, 10 runs (60 atoms): 189 to 8,414 s each on 8 vCPUs (AMD EPYC, Intel Xeon).", "HSE06 band edges of the host in our DFT code (6 atoms): 10 s on 16 vCPUs (AMD EPYC).", "HSE06 relaxation of the host's own cell in our DFT code (6 atoms): 26 s on 8 vCPUs (Intel Xeon).", "HSE06 band edges of the host in our DFT code (6 atoms): 33 s on 8 vCPUs (Intel Xeon).", "DD-RSH-CAM single point, with a search for lower states, in our DFT code (60 atoms): 470 s on 8 vCPUs (AMD EPYC).", "DD-RSH-CAM relaxation, with a search for lower states, in our DFT code, 10 runs (60 atoms): 292 to 9,756 s each on 8 vCPUs (AMD EPYC, Intel Xeon).", "DD-RSH-CAM band edges of the host in our DFT code (6 atoms): 11 s on 16 vCPUs (AMD EPYC).", "DD-RSH-CAM relaxation of the host's own cell in our DFT code (6 atoms): 35 s on 8 vCPUs (AMD EPYC).", "DD-RSH-CAM band edges of the host in our DFT code (6 atoms): 24 s on 8 vCPUs (AMD EPYC)."]}